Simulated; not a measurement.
{"formula": "Ba3ThSe7", "space_group": "Imm2", "property": "relaxed structure and ground state", "method": {"name": "BEEF-vdW", "program": "VASP 6.6.1", "in_general": "The crystal is relaxed with density functional theory in VASP, a plane-wave PAW code, using BEEF-vdW, a nonlocal van der Waals functional that was trained on molecules, solids and surfaces, with spin. DFT starts from a learned potential's guess (PET-MAD or PET-OMat) where that lies near the starting structure, and from the starting structure too where the guess goes far. A few collinear magnetic orders are tried wherever a moment survives, and the relaxation keeps the starting symmetry unless such an order lowers it. All this is at 0 K, for perfectly ordered crystals, without zero-point energy, spin–orbit coupling or a Hubbard U. VASP gives the energies, forces and stresses, and our own optimiser moves the atoms and the cell, with the stress corrected for the finite cutoff."}, "notes": ["Thorium has no stable isotope, so this crystal is radioactive."], "values": {"volume_Å3_per_atom": 32.92, "density_g_per_cm3": 5.49, "formation_energy_eV_per_atom": -1.699, "band_gap_eV": 0.96, "least_direct_gap_eV": 0.97, "magnetic_order": "none"}, "structure": {"cell": {"a": 5.888, "b": 12.668, "c": 9.711}, "sites": [["Ba", "2a", 0, 0, 0], ["Ba", "4d", 0, 0.2608, 0.2902], ["Th", "2b", 0, 0.5, 0.9069], ["Se", "2a", 0, 0, 0.3469], ["Se", "4c", 0.2945, 0, 0.6971], ["Se", "4d", 0, 0.2679, 0.9475], ["Se", "4d", 0, 0.4046, 0.6125]], "relaxed_in": "BEEF-vdW", "starting_structure": "a calculated one from the Materials Project", "before_relaxation": {"space_group": "Imm2", "cell": {"a": 5.867, "b": 12.618, "c": 9.625}, "sites": [["Ba", "2a", 0, 0, 0], ["Ba", "4d", 0, 0.2606, 0.2925], ["Th", "2b", 0, 0.5, 0.9085], ["Se", "2a", 0, 0, 0.35], ["Se", "4c", 0.2969, 0, 0.6985], ["Se", "4d", 0, 0.268, 0.9487], ["Se", "4d", 0, 0.4057, 0.614]]}}, "notes_on_the_results": {"notes": ["Relaxed Ba₃ThSe₇: space group Imm2, 11 atoms in the primitive cell, 32.92 Å³ per atom, 5.49 g/cm³", "Neighbours: Ba1 has 9 Se at 3.36 to 3.43 Å. Ba2 has 9 Se at 3.33 to 4.01 Å. Th has 8 Se at 2.97 to 3.10 Å. Se1 has 2 Th at 3.00 Å (158° apart) and 3 Ba (2 at 3.35 and 1 at 3.37 Å). Se2 has 1 Se at 2.42 Å, 1 Th at 3.07 Å and 3 Ba (2 at 3.39 and 1 at 3.41 Å). Se3 has 1 Th at 2.97 Å and 4 Ba (1 at 3.33, 2 at 3.34 and 1 at 3.43 Å). Se4 has 1 Se at 2.42 Å, 1 Th at 3.10 Å and 5 Ba (2 at 3.36, 1 at 3.62 and 2 at 4.01 Å).", "Formation energy: −1.699 eV per atom, from bcc Ba (space group Im-3m), fcc Th (space group Fm-3m) and trigonal Se (space group P3_121).", "Magnetism: no moments survive from a start with parallel spins.", "Band gap (BEEF-vdW): 0.96 eV, indirect, from a point near k = (0.52, 0, 0) to the zone-boundary point k = (0.5, 0.5, 0). At their nearest, the two edges' k-points lie 0.25 Å⁻¹ apart. The least direct gap is 0.97 eV, at a point near k = (0.5, 0, 0). Here k is in the reciprocal axes of the conventional cell."]}, "run_times": {"this_calculation": ["VASP, BEEF-vdW single point, 2 runs (11 atoms): 88 s (3×3×3 k-mesh, spin-polarised, light settings) and 2.5 min (72 k-points) on 16 vCPUs (AMD EPYC).", "The learned potential PET-OMat, finite-difference Hessian to precondition DFT's relaxation (11 atoms): 12 s on 4 vCPUs (Intel Xeon).", "VASP, BEEF-vdW relaxation (11 atoms, 3×3×3 k-mesh, 4 steps): 4.3 min on 16 vCPUs (AMD EPYC).", "VASP, BEEF-vdW single point with band energies (11 atoms, 32 k-points, bands at 85 k-points): 3.2 min on 16 vCPUs (AMD EPYC).", "Together these used 3.1 vCPU-hours."]}}